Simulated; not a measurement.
{"formula": "Ca4Sb2O", "space_group": "I4/mmm", "property": "Mössbauer parameters", "of": {"nucleus": "121Sb"}, "method": {"name": "r²SCAN+rVV10", "program": "dft", "known_error": "In our tests its isomer shifts missed 16 measured ones by 0.5 mm/s on average, and its quadrupole couplings missed 83 measured ones of various elements, three of them Sb's, by 10% in the median."}, "notes": ["The parameters are for atoms at rest. Velocities are for the γ ray of 37.13 keV. The coupling is eQVzz, for the ground level's tabulated quadrupole moment Q of −543 mb (Stone, IAEA, INDC(NDS)-0833, 2021).", "The isomer shift is against InSb, from the density at the nucleus by a straight line that is fitted to the measured shifts of 16 sites. In our tests that line put InSb itself at +0.47 mm/s, and not at zero. How well it ranks similar crystals hasn't been tested.", "Spin–orbit coupling is left out, which can move the gradients at and beside Sb. In our tests it moved some heavy elements' by next to nothing, and Bi's in Bi₂Se₃ by over half.", "The remaining notes are on the crystal's structure and ground state.", "The gap in r²SCAN+rVV10 is typically 20 to 30% too narrow, by our tests.", "With spin–orbit coupling a gap in r²SCAN+rVV10 is usually too narrow, so it needn't be nearer the real one than the gap without."], "structure": {"cell": {"a": 4.667, "c": 16.214}, "sites": [["Ca", "4c", 0, 0.5, 0], ["Ca", "4e", 0, 0, 0.1651], ["Sb", "4e", 0, 0, 0.3607], ["O", "2a", 0, 0, 0]], "relaxed_in": "r²SCAN+rVV10", "starting_structure": "a calculated one from the Open Quantum Materials Database"}, "values": {"sites": {"Sb": {"isomer_shift_mm_per_s": 1.82, "quadrupole_coupling_mm_per_s": 1.26, "Vzz_1e21_V_per_m2": -2.88, "asymmetry": 0, "Vzz_axis": "along c (towards a neighbouring Ca)"}}}, "ground_state": {"method": "r²SCAN+rVV10", "program": "dft", "energy_above_hull_meV_per_atom": 0, "magnetic_order": "none"}, "notes_on_the_results": {"notes": ["By Löwdin's projections, Sb's valence shell holds 1.55 s and 4.28 p electrons, of which the p orbital along the axis of Vzz holds 1.44 electrons, and the two across it 1.42 each on average. These counts move charge from anions to cations, so they compare only between sites with like neighbours, and to about 0.03 electron. In our tests an imbalance of under 0.2 electron followed the gradient poorly. In a few test crystals an s electron was worth about −19 mm/s of shift, and a p electron +1.", "The remaining notes are on the crystal's structure and ground state.", "The crystal's relaxation began in space group I4mm with 7 atoms in the primitive cell, and ended within 0.03 Å of the higher symmetry of space group I4/mmm."]}, "run_times": {"this_property": ["r²SCAN+rVV10 single point with electric field gradients (7 atoms, 243 k-points): 20 s on 4 vCPUs (AMD EPYC).", "r²SCAN+rVV10 single point (7 atoms, 243 k-points): 19 s on 4 vCPUs (AMD EPYC).", "Together these used 2.6 vCPU-minutes."]}}